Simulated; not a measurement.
{"formula": "In7AlAs8", "space_group": "F-43m", "property": "vacancy", "of": {"defect": "In vacancy", "site": ["In", "4a", 0, 0, 0], "ends_as": "As on In's site beside a vacancy of As", "charge": 0}, "method": {"name": "r²SCAN+rVV10 supercell, relaxed in a fixed cell", "program": "dft", "known_error": "In 25 pure metals the vacancy's energy was 0.3 eV from the measured one on average and up to 1.1 eV off, and five vacancies other than O's in compounds with a gap were 0.2 to 1.1 eV too low; no alloy or metallic compound was checked, and of magnetic compounds only two oxides, whose O vacancies were 0.3 and 0.9 eV too high."}, "notes": ["It is in a supercell of 64 atoms that repeats every 12.1 Å.", "In the compound the chemical potential of In is at most its element's, and wherever it is lower, the vacancy costs less by as much.", "This functional tends to spread electrons that may really be localised, with a distortion and a deep level, and no starting structure was made to localise a single one.", "Only the neutral defect was calculated, though in a crystal with a gap a charged one may cost less.", "An element's sites are numbered in the order in which the structure lists them."], "caution": "Some of these results are doubtful; see the notes after them.", "structure": {"cell": {"a": 12.055}, "sites": [["In", "4a", 0, 0, 0], ["In", "24g", 0.0007, 0.25, 0.25], ["Al", "4b", 0.5, 0.5, 0.5], ["As", "16e", 0.3804, 0.3804, 0.3804], ["As", "16e", 0.875, 0.875, 0.875]], "relaxed_in": "r²SCAN+rVV10", "starting_structure": "an ordered model of a disordered alloy, made by putting other elements into a structure from the Materials Project or the Crystallography Open Database and relaxing it with the learned potential PET-OMat"}, "values": {"formation_energy_with_its_atom_put_in_its_element_eV": 3.15, "the_same_with_no_atom_moved_eV": 4.26, "element_as": "fcc In (space group Fm-3m)", "change_of_net_moment_muB": 0.9}, "ground_state": {"method": "r²SCAN+rVV10", "program": "dft", "energy_above_hull_meV_per_atom": 8, "magnetic_order": "none"}, "notes_on_the_results": {"notes": ["Of the sites that DFT relaxed, the cheapest is In1.", "Relaxing moves the nearest atoms: 4 As by 0.16 to 2.50 Å inwards. One As atom moves into the empty site and leaves its own, so the defect is an antisite beside a vacancy of As. The distances that shorten by 0.4 Å or more, to under 3.6 Å, are 3 As–As from 4.26 to 2.49 Å and 3 In–In from 4.27 to 3.42 Å.", "The crystal's gap in r²SCAN+rVV10 is 0.41 eV, and the vacancy leaves 1.0 electrons in the conduction band or near it. Electrons or holes crowd the band of so small a cell, and an estimate of that, 0.30 eV, has been taken off the energy. Even so, the vacancy's energy can lie 0.5 eV from a lone one's.", "A learned potential (PET-OMat) gave DFT its first guesses, and found no other low minimum by pushing the atoms around this vacancy. Seven further starting structures for DFT had a new bond between two of the vacancy's anions, or one anion moved into the empty site. One of the second kind gave the lowest form. Such a search can miss a still lower form. Also relaxed: In2 from a starting structure with an anion in the empty site, 0.15 eV higher (its largest move is As's 2.50 Å, its shortest new contact is As–As at 2.48 Å and its highest filled level lies about 0.6 eV above the valence band); In2 from a starting structure with an anion in the empty site, 0.34 eV higher (its largest move is As's 2.56 Å, its shortest new contact is As–As at 2.50 Å and its highest filled level lies about 0.8 eV above the valence band); In1 from its first guess, 0.52 eV higher (its largest move is As's 0.41 Å); In2 from its first guess, 0.63 eV higher; In2 from a starting structure with bonded anions, 1.52 eV higher. Part of that comparison is only on the relaxation's coarser k-points.", "The remaining notes are on the crystal's structure and ground state.", "In r²SCAN+rVV10, a gap as narrow as this crystal's is often half the real one, or less."]}, "run_times": {"this_property": ["The learned potential PET-OMat, relaxations of a supercell with a vacancy (63 atoms, 2 defect positions): 41 s on 16 vCPUs (AMD EPYC).", "r²SCAN+rVV10 relaxation in a fixed cell, 13 runs (2×2×2 k-mesh): from 35 s (63 atoms, 5 steps) to 4.6 min (63 atoms, 9 steps) on 16 vCPUs, summing to 26 min.", "r²SCAN+rVV10 single point, 28 runs (63 atoms): from 25 s (3×3×3 k-mesh) to 10 min (3×3×3 k-mesh, spin-polarised) on 16 vCPUs, summing to 50 min.", "r²SCAN+rVV10 single point, 4 runs: from 16 s (16 atoms, 32 k-points) to 15 min (63 atoms, 2×2×2 k-mesh, spin-polarised) on 4 vCPUs, summing to 21 min.", "Together these used 22 vCPU-hours.", "Its runs, timed or not, include those on the perfect crystal, but not any shared ones behind its element's energy."]}}